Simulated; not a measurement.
{"formula": "Na2Cd(PO4)F", "space_group": "Pnma", "property": "band gap under pressure", "method": {"name": "r²SCAN, from cells of slightly less and more volume with the shape and atoms relaxed, at 0 K", "program": "dft", "known_error": "In our tests of r²SCAN on nine mostly stiff crystals without moments, the gap's dE/d ln V was on average 1.0 eV from the measured one and its dE/dP 7 meV per GPa, though a soft crystal's error per GPa can be many times that."}, "notes": ["The remaining notes are on the crystal's structure and ground state.", "The gap in r²SCAN is typically 20 to 30% too narrow, by our tests."], "structure": {"cell": {"a": 5.359, "b": 6.852, "c": 12.262}, "sites": [["Na", "8d", 0.2398, 0.009, 0.1744], ["Cd", "4c", 0.2716, 0.25, 0.4085], ["P", "4c", 0.2862, 0.25, 0.9228], ["O", "4c", 0.0769, 0.25, 0.5702], ["O", "4c", 0.1795, 0.25, 0.0394], ["O", "8d", 0.1986, 0.0682, 0.8593], ["F", "4c", 0.0042, 0.25, 0.265]], "relaxed_in": "r²SCAN", "starting_structure": "a calculated one from the Materials Cloud three-dimensional crystals database, as copied in the data set Massive Atomic Diversity"}, "values": {"gap_slope_with_pressure_meV_per_GPa": 45.9, "gap_slope_with_log_volume_eV": -3.42, "least_direct_gap_slope_with_log_volume_eV": -4.71, "hydrostatic_bulk_modulus_GPa": 74.5}, "ground_state": {"method": "r²SCAN", "program": "dft", "energy_above_hull_meV_per_atom": 0, "band_gap_eV": 3.81, "magnetic_order": "none"}, "notes_on_the_results": {"notes": ["With 2% less and more volume (steps of 0.02 in ln V), and the shape and atoms relaxed, the pressure changes by +1.56 and −1.42 GPa, which is a bulk modulus of 74.5 GPa. Each 1% of volume changes a by 0.52%, b by 0.21% and c by 0.27%.", "The r²SCAN gap changes by +68 meV when squeezed and by −69 meV when stretched, so dE/d ln V is −3.42 eV and dE/dP is 45.9 meV per GPa.", "The least direct gap changes by +94 meV when squeezed and by −95 meV when stretched, so its dE/d ln V is −4.71 eV and its dE/dP is 63.3 meV per GPa."]}, "run_times": {"this_property": ["r²SCAN relaxation in a fixed cell, 6 runs (36 atoms, 80 k-points): from 18 s (2 steps) to 62 s (4 steps) on 16 vCPUs, summing to 3.7 min.", "r²SCAN single point with band energies, 3 runs (36 atoms, 24 k-points, bands at 28 k-points): 13 to 22 s each on 16 vCPUs (Intel Xeon), summing to 52 s.", "Together these used 73 vCPU-minutes."]}}